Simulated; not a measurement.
{"formula": "Sr2Zn4SnGe3", "space_group": "P-4m2", "property": "plasma frequency and Fermi velocity", "method": {"name": "r²SCAN", "program": "The DFT code and BoltzTraP2 26.3.1", "known_error": "In our tests on 28 metals, its plasma frequencies missed the measured ones by 13% in the median and were mostly too high, most of all in the magnets Fe and FeSn, at 1.7 and 2.6 times the measured."}, "notes": ["BoltzTraP2 interpolated the bands from 11625 irreducible k-points. The sums over the Fermi surface are at 300 K, without spin–orbit coupling. The plasma frequency is Drude's, unscreened. All electrons are taken to have one mean free path λ, which isn't calculated. Correlations that make electrons heavier are left out."], "values": {"plasma_frequency_eV": 4.82, "rms_fermi_velocity_1e5_m_per_s": 10.5, "resistivity_times_mean_free_path_1e-16_ohm_m2": 24.2, "lowest_plasma_frequency_eV": 1.23, "highest_plasma_frequency_eV": 5.84, "resistivity_times_mean_free_path_along_best_axis_1e-16_ohm_m2": 16.8, "resistivity_times_mean_free_path_along_worst_axis_1e-16_ohm_m2": 210}, "structure": {"cell": {"a": 4.43, "c": 10.789}, "sites": [["Sr", "2g", 0, 0.5, 0.2384], ["Zn", "1a", 0, 0, 0], ["Zn", "1b", 0.5, 0.5, 0], ["Zn", "2g", 0, 0.5, 0.6435], ["Sn", "1c", 0.5, 0.5, 0.5], ["Ge", "1d", 0, 0, 0.5], ["Ge", "2g", 0, 0.5, 0.8715]], "relaxed_in": "r²SCAN", "starting_structure": "a calculated one from the Alexandria database"}, "ground_state": {"method": "r²SCAN", "program": "dft", "energy_above_hull_meV_per_atom": 4, "magnetic_order": "none"}, "notes_on_the_results": {"notes": ["The plasma frequency is 5.84 eV in the ab plane and 1.23 along c, with a root mean square of 4.82. On their own k-mesh, these sums have 0.17 states per eV and atom at the Fermi level.", "The resistivity times λ is 16.8 × 10⁻¹⁶ Ω m² in the ab plane and 210 along c, with a harmonic mean of 24.2."]}, "run_times": {"this_property": ["r²SCAN single point with band energies (10 atoms, 200 k-points, bands at 50 k-points): 28 s on 4 vCPUs (AMD EPYC).", "r²SCAN single point with band energies, 17 runs (10 atoms, 200 k-points): from 16 s (bands at 105 k-points) to 1.9 min (bands at 2,325 k-points) on 16 vCPUs (AMD EPYC), summing to 19 min.", "BoltzTraP2, band interpolation and Boltzmann transport, 5 runs (10 atoms): from 10 s (4 bands, 50 irreducible k-points) to 37 s (5 bands, 1,560 irreducible k-points) on 4 vCPUs (AMD EPYC), summing to 88 s.", "BoltzTraP2, band interpolation and Boltzmann transport, 2 runs (10 atoms, 5 bands): 84 s (4,301 irreducible k-points) and 13 min (11,625 irreducible k-points) on 32 vCPUs.", "Together these used 13 vCPU-hours."]}}